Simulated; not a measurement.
{"formula": "HfTe2", "space_group": "P-3m1", "property": "sound speeds, the Debye temperature, and rough estimates of the thermal conductivity", "method": {"name": "Christoffel's equation for sound, starting from the crystal as relaxed in r²SCAN", "program": "dft", "run_in": "r²SCAN", "by_quantity": ["Debye temperature, longitudinal speed of sound, transverse speed of sound: r²SCAN, from the elastic constants"], "in_general": "The elastic constants, from strained cells in the ground state's own method, give the speeds and the Debye temperature. Cahill's model gives the conductivity of a glass, and Slack's formula a rough one for the crystal, with no scattering calculated and the anharmonicity guessed from Poisson's ratio. In our test on 51 measured crystals, with r²SCAN's elastic constants, Slack's was typically off by a factor of 2.6, either way. The ground state's own program gives the stresses. Our own scripts fit the elastic constants to them, and apply the published formulas.", "caveats": ["r²SCAN has no long-range dispersion forces, so any speed that rests on contacts between neutral layers, chains or molecules is unsure."]}, "notes": ["r²SCAN has no long-range dispersion forces, so any speed that rests on contacts between neutral layers, chains or molecules is unsure."], "structure": {"cell": {"a": 4.01, "c": 7.006}, "sites": [["Hf", "1a", 0, 0, 0], ["Te", "2d", "1/3", "2/3", 0.2476]], "relaxed_in": "r²SCAN", "starting_structure": "a calculated one from the Materials Project"}, "values": {"longitudinal_sound_speed_of_a_polycrystal_in_km/s": 2.36, "shear_sound_speed_of_a_polycrystal_in_km/s": 1.46, "Debye_mean_of_the_sound_speeds_in_km/s": 1.44, "highest_sound_speed_in_any_direction_in_km/s": 3.3, "lowest_sound_speed_in_any_direction_in_km/s": 0.98, "acoustic_impedance_of_a_polycrystal_in_MRayl": 17.4, "Debye_temperature_from_the_elastic_constants_in_K": 134, "least_lattice_thermal_conductivity_at_300_K_by_Cahill's_model_in_W/(m_K)": 0.28, "lattice_thermal_conductivity_at_300_K_by_Slack's_formula_in_W/(m_K)": null}, "notes_on_the_results": {"notes": ["Sound, from the elastic constants by the DFT code's r²SCAN: in a polycrystal 2.36 km/s lengthwise and 1.46 in shear, from a bulk modulus of 20.1 GPa, a shear modulus of 15.7 GPa and a density of 7.38 g/cm³. Its acoustic impedance is 17.4 MRayl.", "The three waves' speeds in km/s are 3.29, 2.09 and 0.98 along a; 1.59, 0.99 and 0.99 along c. Over all directions they range from 0.98 to 3.30.", "Debye temperature: 134 K, from a mean speed of 1.44 km/s, which is over the single crystal's directions and weights the slowest waves most.", "Cahill's model gives 0.28 W/(m K) at 300 K for the conductivity that its lattice would have as a glass, which is roughly the least that it could have.", "In r²SCAN it is a metal, whose electrons carry and scatter heat, so Slack's estimate is left out."]}, "run_times": {"this_calculation": ["r²SCAN relaxation in a fixed cell for the elastic constants, 4 runs (3 atoms, 3,564 k-points): from 57 s (4 steps) to 70 s (5 steps) on 16 vCPUs (AMD EPYC), summing to 4.3 min."]}}